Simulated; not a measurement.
{"formula": "Rb2SiTeSe2", "space_group": "C2/m", "property": "effective masses", "method": {"name": "r²SCAN+rVV10 without spin–orbit coupling or phonons, as the bare bands' conductivity masses, averaged over each edge's carriers at 300 K", "program": "The DFT code and BoltzTraP2 26.3.1", "known_error": "In our tests against HSE06 with spin–orbit coupling, r²SCAN's mean masses were 8% off for the electrons of 12 semiconductors and 13% off for the holes of nine, which were mostly too light."}, "notes": ["A carrier's mass is the harmonic mean over directions.", "The distance to the next band is the least at one k-point, among the states within 0.1 eV of the edge.", "Spin–orbit coupling on its heavy atoms can change the masses markedly.", "Coordinates of k are in the reciprocal axes of the conventional cell.", "The remaining notes are on the crystal's structure and ground state.", "The gap in r²SCAN+rVV10 is typically 20 to 30% too narrow, by our tests."], "values": {"electron_mass_mₑ": 0.88, "electron_masses_by_direction_mₑ": {"at 20° from the normal to the ab plane": 0.67, "along b": 0.73, "at 20° from a": 1.8}, "electron_density_of_states_mass_mₑ": 0.92, "effective_density_of_conduction_states_at_300_K_per_cm3": 2.2e+19, "conduction_bottom_at": "zone-boundary point k = (1, 0, −0.5)", "distance_to_the_next_conduction_band_eV": 0.84, "hole_mass_mₑ": 1.2, "hole_masses_by_direction_mₑ": {"along b": 0.83, "at 12° from c": 1.1, "at 12° from the normal to the bc plane": 2.4}, "hole_density_of_states_mass_mₑ": 1.2, "effective_density_of_valence_states_at_300_K_per_cm3": 3.2e+19, "valence_top_at": "zone-boundary point k = (1, 0, 0)", "distance_to_the_next_valence_band_eV": 0.19}, "structure": {"cell": {"a": 13.928, "b": 7.215, "c": 10.182, "beta": 124.95}, "sites": [["Rb", "4i", 0.0775, 0, 0.3647], ["Rb", "4i", 0.2834, 0, 0.1611], ["Si", "4i", 0.3846, 0, 0.8224], ["Te", "4i", 0.3971, 0, 0.5912], ["Se", "4g", 0, 0.2586, 0], ["Se", "4i", 0.2079, 0, 0.7742]], "relaxed_in": "r²SCAN+rVV10", "starting_structure": "a calculated one from the Open Quantum Materials Database"}, "ground_state": {"method": "r²SCAN+rVV10", "program": "dft", "energy_above_hull_meV_per_atom": 1, "magnetic_order": "none"}, "run_times": {"this_property": ["r²SCAN+rVV10 single point with band energies, 5 runs (12 atoms, 30 k-points): from 9 s (bands at 37 k-points) to 34 s (bands at 320 k-points) on 16 vCPUs (Intel Xeon), summing to 2.0 min.", "BoltzTraP2, band interpolation and Boltzmann transport (12 atoms, 5 bands, 463 irreducible k-points): 4 s on 4 vCPUs (AMD EPYC).", "Together these used 33 vCPU-minutes."]}}